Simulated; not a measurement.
{"formula": "YScSb2", "space_group": "R-3m", "property": "optical response and colour of a metal", "method": {"name": "r²SCAN+rVV10", "program": "dft", "known_error": "In our tests on 21 metals, its reflectance near 633 nm missed the measured one by 4 percentage points in the median, but by 19 to 28 in copper, TiN and AuAl₂, and in an earlier test by 38 in VN."}, "notes": ["The spectrum is that of independent particles, without local fields or spin–orbit coupling. The free electrons' damping isn't calculated, but taken as 0.1 eV. The transitions between bands are smeared by 0.1 eV, and their lifetimes, which would smooth peaks and dips, are left out.", "A reflectance is a flat surface's at normal incidence, and the colour is that of its mirror reflection in daylight. They and ε are means over polarisations. The film is free-standing and has that mean ε, and the sunlight is AM1.5G. The sphere is far smaller than the wavelength, and a value for a range is a mean over photon energy.", "The lowest plasmon is taken as the first energy at which ε₁ rises through zero with an ε₂ under 2, or under 5 if that zero is sharp. The strongest peak of energy loss can lie far higher. Over 8 eV ε₁ often grazes zero, so the plasmon can be many eV wide, and another zero could have counted. Its energy hasn't been tested against measurement."], "values": {"unscreened_plasma_energy_of_free_electrons_eV": 2.52, "polarisation_of_plasmon_and_onset": "none, as they are those of the mean ε", "lowest_plasmon_eV": 15.27, "interband_onset_eV": null, "reflectance_percent": {"450 nm": 41, "550 nm": 42, "633 nm": 42, "650 nm": 42}, "permittivity_at_633_nm": {"ε1": 8.1, "ε2": 14}, "interband_ε2": {"0.5 eV": 3.8, "0.75 eV": 1.1, "1 eV": 12, "1.25 eV": 16, "1.5 eV": 16, "2 eV": 14, "3 eV": 13, "5 eV": 8.6}, "colour_CIELAB": {"L*": 71, "a*": 1, "b*": 1, "C*": 1}, "sunlight_absorbed_by_an_opaque_piece_percent": 58, "daylight_through_a_10_nm_film_percent": 32, "width_of_hyperbolic_range_eV": 0.0, "absorption_of_a_small_sphere_in_water_um2_per_um3": {"400 to 700 nm": 13, "700 to 1350 nm": 4.5}, "mean_interband_ε2_from_800_to_2500_nm": 9.8}, "structure": {"cell": {"a": 4.261, "c": 20.841}, "sites": [["Y", "3a", 0, 0, 0], ["Sc", "3b", 0, 0, 0.5], ["Sb", "6c", 0, 0, 0.245]], "relaxed_in": "r²SCAN+rVV10", "starting_structure": "a calculated one from the Alexandria database"}, "ground_state": {"method": "r²SCAN+rVV10", "program": "dft", "energy_above_hull_meV_per_atom": 9, "magnetic_order": "none"}, "notes_on_the_results": {"notes": ["The mean ε₁ first rises through zero at 0.59 eV, but with an ε₂ of 4.9 that is too damped to count as a plasmon. With such a loss a zero counts only if its width is under a fifth of its energy, and this one's width is 0.12 eV, which depends on the assumed damping. The lowest zero that is sharp, or has little loss, is the plasmon at 15.27 eV.", "Up to 8 eV, the mean ε₂ of the transitions between bands has local peaks of 16 at 1.4 eV and 8.1 at 6.6 eV. It is already over 1 at 0.3 eV, the lowest energy that is looked at, so no onset is given. A clear window, in which it stays under 1 just above the plasmon, is looked for only where the plasmon lies under 5 eV.", "Between 0.5 and 5 eV, a small sphere of it in water absorbs with its most prominent peak at 0.56 eV, where its cross-section for each volume is 9.9 μm² per μm³ and ε is −2.3 + 5.6i for the polarisation that absorbs most. By 5 eV that cross-section has risen further, to 56. The sphere's plasmon needs ε₁ near −3.5 and a small ε₂.", "From 4.50 eV to 5.07 eV, ε₁ is negative for one polarisation and positive for another, and that is the widest of several such stretches. But to count as hyperbolic it has to be larger in size than ε₂ in both, and no such range is 0.05 eV wide. Within that stretch it comes nearest at 4.88 eV, where ε is −0.97 + 8.5i across c and 0.88 + 9.0i along c."]}, "run_times": {"this_property": ["r²SCAN+rVV10 single point with independent-particle optics (4 atoms, 500 k-points, 68 bands, k·p interpolation between the k-points): 29 s on 4 vCPUs (AMD EPYC)."]}}